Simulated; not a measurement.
{"formula": "YFeO3", "space_group": "Pnma", "property": "altermagnetism and spin splitting", "method": {"name": "r²SCAN+U (U = 2.5 eV on Fe)", "program": "dft", "known_error": "Its classing of a given order agreed with a second analysis for all 137 antiferromagnets in our tests, and r²SCAN overstated the largest splitting by 40% in the one metal that we set against photoemission (Yang et al., arXiv:2405.12575)."}, "notes": ["A mean splitting is over a k-mesh with points where symmetry allows no splitting, which in our tests made it typically 5% too low, and can hide most of a small one.", "The search can miss an order that alternates from cell to cell, which would be no altermagnet. In our tests on 166 altermagnets that such a search had put below all other sorts of order, a missed one cut that lead by over 25% in a quarter of them, and lay below the altermagnet in two.", "The remaining notes are on the crystal's structure and ground state.", "In our tests on oxides, the gap in r²SCAN with a U missed measured ones by 0.5 eV on average, and was about as often too wide as too narrow.", "r²SCAN+U can choose the wrong magnetic order, or give one to a crystal that really has none."], "structure": {"cell": {"a": 5.601, "b": 7.629, "c": 5.285}, "sites": [["Y", "4c", 0.0687, 0.25, 0.4811], ["Fe", "4a", 0, 0, 0], ["O", "4c", 0.459, 0.25, 0.6127], ["O", "8d", 0.1958, 0.558, 0.6929]], "relaxed_in": "r²SCAN+U (U = 2.5 eV on Fe)", "starting_structure": "a measured one from the Crystallography Open Database"}, "values": {"is_altermagnet": true, "largest_spin_moment_within_a_sphere_μB": 3.94, "wave_type": "d", "mean_splitting_in_the_top_1_eV_of_filled_states_eV": 0.018, "mean_splitting_in_the_bottom_1_eV_of_empty_states_eV": 0.006, "largest_splitting_in_those_filled_states_eV": 0.113, "is_clearly_below_other_sorts_of_order": true, "best_other_order_less_best_altermagnet_meV_per_magnetic_atom": 28}, "ground_state": {"method": "r²SCAN+U", "program": "dft", "energy_above_hull_meV_per_atom": 0, "magnetic_order": "antiferromagnetic"}, "notes_on_the_results": {"notes": ["In the calculated order, spins are opposed in all of the Fe–Fe pairs at 3.81 Å and in all at 3.85 Å. The real crystal's pattern can be another.", "It is an altermagnet, of d-wave type. No translation or inversion takes one spin's atoms to the other's, but a twofold screw rotation does. So the two spins' bands are split, with a sign that changes across two surfaces through Γ. Of the orders that were searched, the best that isn't an altermagnet lies 28 meV per Fe higher. That compares the best order of each sort on the structure and k-points of the search's rougher runs, and so leaves out what each gains by relaxing.", "The splittings leave out spin–orbit coupling, and are between each band and the same band of the other spin at its k-point. The largest splitting found in the top 1 eV of the filled states is 0.11 eV, between −0.93 and −0.82 eV from the valence top, at a point near k = (0.1, 0.12, 0.25). Bands are paired in order of energy, which understates a splitting where they cross. Here k is in the reciprocal axes of the conventional cell."]}}